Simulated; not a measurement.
{"material": "amorphous La₀.₇Sc₀.₃O₁.₅ on 4H-SiC", "family": "amorphous insulators on GaN and silicon carbide", "design": {"channel": "4H-SiC", "host": "La", "guest": "Sc", "share": 0.3, "nitrogen": 0}, "what": "one periodic stack of amorphous La₀.₇Sc₀.₃O₁.₅ and 4H-SiC(0001), with two interfaces", "formula": "La25Sc11C120H24O66Si120", "method": "Quenched from the melt with the learned potential PET-MAD, and partly relaxed in r²SCAN with the channel's inner planes held. The barriers use this stack's line-up, HSE06 edges for the channel, and dielectric-dependent PBE0 edges for the vibrating glass. The channel is two mirrored halves, whose backs are capped with hydrogen and face each other across a gap.", "check_against_measurements": {"summary": "Barriers for holes were compared with 18 photoemission values from three groups, mostly of simple oxides on GaN. A change of insulator within one group's values was 0.63 eV off, against 1.03 eV for predicting no change, but among the metal oxides alone it was hardly better than predicting no change. Barriers for electrons failed the same check (1.6 eV off, no better than no change), and oxynitrides, the interface's own dipole and the other properties are unchecked.", "properties": {"barrier for holes": {"bar": "missed, with an error in a change of 0.63 eV, where 0.5 was allowed and predicting no change gives 1.03", "least_change_taken_as_resolved": "0.65 eV"}}, "failed": {"barrier for electrons": "an error in a change of 1.63 eV, against a bar of 0.50 and 1.60 for predicting no change"}}, "known_limit": "Against 12 measured cases on GaN and SiC, ten of this method's conduction edges were within about 0.8 eV, as often high as low. MgO's was about 3 eV too low, and that of an oxide of Al and Ti 1.5 eV too high. So a change in the barrier for electrons between insulators was no better than predicting none.", "caveats": ["By our own rule, a cell is partly crystallised if its cations' strongest Bragg peak is over half a perfect crystal's. Glassy ones have 0.15 to 0.4 of it, and some lie between.", "The hybrid's gaps of these glasses can miss those of real films by about 2 eV either way. Silica's is 9.9 eV against a measured 8.9 (Afanas'ev and Stesmans, 2000), and MgO's barriers on GaN are 2.3 eV for holes and 0.1 for electrons, against a measured 1.2 and 2.8 (Supardan and colleagues, 2019)."], "quench_ps": 13.8, "partly_crystallised": false, "strongest_bragg_peak_of_the_cations": 0.311, "barriers_ev": {"electrons": 0.602, "holes": 1.434}, "r2scan_gap_at_one_k_point_ev": 1.25, "largest_force_left_ev_angstrom": 0.185, "structure_from_learned_potential": {"lattice_angstrom": [[9.228, 5.328, 0.0], [-9.228, 5.328, 0.0], [0.0, 0.0, 46.256]], "sites_fractional": [["Si", 0.0006, 0.5, 0.5915], ["Si", 0.1659, 0.832, 0.5934], ["Si", 0.0042, 0.9997, 0.5939], ["Si", 0.1663, 0.3321, 0.5866], ["Si", 0.3348, 0.6731, 0.5915], ["Si", 0.3384, 0.1693, 0.5946], ["Si", 0.4946, 0.4982, 0.5938], ["Si", 0.6681, 0.8333, 0.5953], ["Si", 0.5042, 0.0045, 0.5937], ["Si", 0.6692, 0.339, 0.5942], ["Si", 0.8343, 0.6665, 0.5936], ["Si", 0.836, 0.1675, 0.5947], ["C", 0.1667, 0.6684, 0.5784], ["C", 0.3338, 0.0001, 0.5801], ["C", 0.1699, 0.1654, 0.579], ["C", 0.333, 0.5033, 0.5781], ["C", 0.5046, 0.8371, 0.5794], ["C", 0.5005, 0.3348, 0.5797], ["C", 0.6655, 0.6657, 0.5806], ["C", 0.8356, 0.9996, 0.5806], ["C", 0.6703, 0.1711, 0.5801], ["C", 0.8347, 0.5017, 0.5788], ["C", 0.0007, 0.8332, 0.5793], ["C", 0.9987, 0.3326, 0.5781], ["Si", 0.1666, 0.6676, 0.5378], ["Si", 0.3334, 0.0, 0.5388], ["Si", 0.1673, 0.166, 0.5379], ["Si", 0.3336, 0.5007, 0.5374], ["Si", 0.5015, 0.8345, 0.5385], ["Si", 0.5003, 0.3334, 0.5387], ["Si", 0.6665, 0.6667, 0.539], ["Si", 0.8331, 0.9994, 0.5391], ["Si", 0.6673, 0.1675, 0.5389], ["Si", 0.8331, 0.5002, 0.5382], ["Si", 0.9999, 0.8331, 0.5384], ["Si", 0.9991, 0.3328, 0.5374], ["C", 0.1667, 0.5, 0.5245], ["C", 0.3333, 0.8333, 0.5245], ["C", 0.1667, 1.0, 0.5245], ["C", 0.3333, 0.3333, 0.5245], ["C", 0.5, 0.6667, 0.5245], ["C", 0.5, 0.1667, 0.5245], ["C", 0.6667, 0.5, 0.5245], ["C", 0.8333, 0.8333, 0.5245], ["C", 0.6667, 1.0, 0.5245], ["C", 0.8333, 0.3333, 0.5245], ["C", 0.0, 0.6667, 0.5245], ["C", 0.0, 0.1667, 0.5245], ["Si", 0.1667, 0.5, 0.4836], ["Si", 0.3333, 0.8333, 0.4836], ["Si", 0.1667, 1.0, 0.4836], ["Si", 0.3333, 0.3333, 0.4836], ["Si", 0.5, 0.6667, 0.4836], ["Si", 0.5, 0.1667, 0.4836], ["Si", 0.6667, 0.5, 0.4836], ["Si", 0.8333, 0.8333, 0.4836], ["Si", 0.6667, 1.0, 0.4836], ["Si", 0.8333, 0.3333, 0.4836], ["Si", 0.0, 0.6667, 0.4836], ["Si", 0.0, 0.1667, 0.4836], ["C", 0.1667, 0.6667, 0.4699], ["C", 0.3333, 0.0, 0.4699], ["C", 0.1667, 0.1667, 0.4699], ["C", 0.3333, 0.5, 0.4699], ["C", 0.5, 0.8333, 0.4699], ["C", 0.5, 0.3333, 0.4699], ["C", 0.6667, 0.6667, 0.4699], ["C", 0.8333, 0.0, 0.4699], ["C", 0.6667, 0.1667, 0.4699], ["C", 0.8333, 0.5, 0.4699], ["C", 0.0, 0.8333, 0.4699], ["C", 0.0, 0.3333, 0.4699], ["Si", 0.1667, 0.6667, 0.4291], ["Si", 0.3333, 0.0, 0.4291], ["Si", 0.1667, 0.1667, 0.4291], ["Si", 0.3333, 0.5, 0.4291], ["Si", 0.5, 0.8333, 0.4291], ["Si", 0.5, 0.3333, 0.4291], ["Si", 0.6667, 0.6667, 0.4291], ["Si", 0.8333, 0.0, 0.4291], ["Si", 0.6667, 0.1667, 0.4291], ["Si", 0.8333, 0.5, 0.4291], ["Si", 0.0, 0.8333, 0.4291], ["Si", 0.0, 0.3333, 0.4291], ["C", 1.0, 0.5, 0.4157], ["C", 0.1667, 0.8333, 0.4157], ["C", 0.0, 0.0, 0.4157], ["C", 0.1667, 0.3333, 0.4157], ["C", 0.3333, 0.6667, 0.4157], ["C", 0.3333, 0.1667, 0.4157], ["C", 0.5, 0.5, 0.4157], ["C", 0.6667, 0.8333, 0.4157], ["C", 0.5, 1.0, 0.4157], ["C", 0.6667, 0.3333, 0.4157], ["C", 0.8333, 0.6667, 0.4157], ["C", 0.8333, 0.1667, 0.4157], ["Si", 1.0, 0.5, 0.3747], ["Si", 0.1667, 0.8333, 0.3747], ["Si", 0.0, 0.0, 0.3747], ["Si", 0.1667, 0.3333, 0.3747], ["Si", 0.3333, 0.6667, 0.3747], ["Si", 0.3333, 0.1667, 0.3747], ["Si", 0.5, 0.5, 0.3747], ["Si", 0.6667, 0.8333, 0.3747], ["Si", 0.5, 1.0, 0.3747], ["Si", 0.6667, 0.3333, 0.3747], ["Si", 0.8333, 0.6667, 0.3747], ["Si", 0.8333, 0.1667, 0.3747], ["C", 0.1667, 0.6667, 0.3611], ["C", 0.3333, 0.0, 0.3611], ["C", 0.1667, 0.1667, 0.3611], ["C", 0.3333, 0.5, 0.3611], ["C", 0.5, 0.8333, 0.3611], ["C", 0.5, 0.3333, 0.3611], ["C", 0.6667, 0.6667, 0.3611], ["C", 0.8333, 0.0, 0.3611], ["C", 0.6667, 0.1667, 0.3611], ["C", 0.8333, 0.5, 0.3611], ["C", 0.0, 0.8333, 0.3611], ["C", 0.0, 0.3333, 0.3611], ["H", 0.1667, 0.6667, 0.3379], ["H", 0.3333, 0.0, 0.3379], ["H", 0.1667, 0.1667, 0.3379], ["H", 0.3333, 0.5, 0.3379], ["H", 0.5, 0.8333, 0.3379], ["H", 0.5, 0.3333, 0.3379], ["H", 0.6667, 0.6667, 0.3379], ["H", 0.8333, 0.0, 0.3379], ["H", 0.6667, 0.1667, 0.3379], ["H", 0.8333, 0.5, 0.3379], ["H", 0.0, 0.8333, 0.3379], ["H", 0.0, 0.3333, 0.3379], ["Si", 0.0011, 0.5008, 0.9979], ["Si", 0.1679, 0.8375, 0.9977], ["Si", 0.9983, 0.9985, 0.999], ["Si", 0.1626, 0.3323, 0.0001], ["Si", 0.3334, 0.667, 0.9997], ["Si", 0.3313, 0.1713, 0.0011], ["Si", 0.4979, 0.4986, 0.9991], ["Si", 0.668, 0.8333, 0.0052], ["Si", 0.4985, 0.0018, 0.0011], ["Si", 0.6652, 0.3318, 0.9992], ["Si", 0.8329, 0.6655, 0.9993], ["Si", 0.8292, 0.1629, 0.9988], ["C", 0.1673, 0.6693, 0.0125], ["C", 0.3316, 0.0022, 0.0136], ["C", 0.1624, 0.1661, 0.0139], ["C", 0.3324, 0.4995, 0.0132], ["C", 0.4989, 0.8333, 0.0142], ["C", 0.5008, 0.3356, 0.014], ["C", 0.6654, 0.6636, 0.0137], ["C", 0.8348, 0.0012, 0.0144], ["C", 0.6663, 0.167, 0.0136], ["C", 0.8336, 0.4995, 0.0126], ["C", 0.9992, 0.8325, 0.0128], ["C", 0.9961, 0.3321, 0.0128], ["Si", 0.1664, 0.6672, 0.0537], ["Si", 0.3325, 0.0001, 0.0543], ["Si", 0.1655, 0.1663, 0.0544], ["Si", 0.333, 0.4996, 0.0542], ["Si", 0.4997, 0.8332, 0.055], ["Si", 0.5003, 0.3339, 0.0544], ["Si", 0.6665, 0.6658, 0.0548], ["Si", 0.8341, 0.0006, 0.0549], ["Si", 0.667, 0.1673, 0.0543], ["Si", 0.8338, 0.4999, 0.0538], ["Si", 0.0003, 0.8331, 0.0538], ["Si", 0.999, 0.3332, 0.0539], ["C", 0.1667, 0.5, 0.0679], ["C", 0.3333, 0.8333, 0.0679], ["C", 0.1667, 1.0, 0.0679], ["C", 0.3333, 0.3333, 0.0679], ["C", 0.5, 0.6667, 0.0679], ["C", 0.5, 0.1667, 0.0679], ["C", 0.6667, 0.5, 0.0679], ["C", 0.8333, 0.8333, 0.0679], ["C", 0.6667, 1.0, 0.0679], ["C", 0.8333, 0.3333, 0.0679], ["C", 0.0, 0.6667, 0.0679], ["C", 0.0, 0.1667, 0.0679], ["Si", 0.1667, 0.5, 0.1089], ["Si", 0.3333, 0.8333, 0.1089], ["Si", 0.1667, 1.0, 0.1089], ["Si", 0.3333, 0.3333, 0.1089], ["Si", 0.5, 0.6667, 0.1089], ["Si", 0.5, 0.1667, 0.1089], ["Si", 0.6667, 0.5, 0.1089], ["Si", 0.8333, 0.8333, 0.1089], ["Si", 0.6667, 1.0, 0.1089], ["Si", 0.8333, 0.3333, 0.1089], ["Si", 0.0, 0.6667, 0.1089], ["Si", 0.0, 0.1667, 0.1089], ["C", 0.1667, 0.6667, 0.1225], ["C", 0.3333, 0.0, 0.1225], ["C", 0.1667, 0.1667, 0.1225], ["C", 0.3333, 0.5, 0.1225], ["C", 0.5, 0.8333, 0.1225], ["C", 0.5, 0.3333, 0.1225], ["C", 0.6667, 0.6667, 0.1225], ["C", 0.8333, 0.0, 0.1225], ["C", 0.6667, 0.1667, 0.1225], ["C", 0.8333, 0.5, 0.1225], ["C", 0.0, 0.8333, 0.1225], ["C", 0.0, 0.3333, 0.1225], ["Si", 0.1667, 0.6667, 0.1633], ["Si", 0.3333, 0.0, 0.1633], ["Si", 0.1667, 0.1667, 0.1633], ["Si", 0.3333, 0.5, 0.1633], ["Si", 0.5, 0.8333, 0.1633], ["Si", 0.5, 0.3333, 0.1633], ["Si", 0.6667, 0.6667, 0.1633], ["Si", 0.8333, 0.0, 0.1633], ["Si", 0.6667, 0.1667, 0.1633], ["Si", 0.8333, 0.5, 0.1633], ["Si", 0.0, 0.8333, 0.1633], ["Si", 0.0, 0.3333, 0.1633], ["C", 1.0, 0.5, 0.1768], ["C", 0.1667, 0.8333, 0.1768], ["C", 0.0, 0.0, 0.1768], ["C", 0.1667, 0.3333, 0.1768], ["C", 0.3333, 0.6667, 0.1768], ["C", 0.3333, 0.1667, 0.1768], ["C", 0.5, 0.5, 0.1768], ["C", 0.6667, 0.8333, 0.1768], ["C", 0.5, 1.0, 0.1768], ["C", 0.6667, 0.3333, 0.1768], ["C", 0.8333, 0.6667, 0.1768], ["C", 0.8333, 0.1667, 0.1768], ["Si", 1.0, 0.5, 0.2177], ["Si", 0.1667, 0.8333, 0.2177], ["Si", 0.0, 0.0, 0.2177], ["Si", 0.1667, 0.3333, 0.2177], ["Si", 0.3333, 0.6667, 0.2177], ["Si", 0.3333, 0.1667, 0.2177], ["Si", 0.5, 0.5, 0.2177], ["Si", 0.6667, 0.8333, 0.2177], ["Si", 0.5, 1.0, 0.2177], ["Si", 0.6667, 0.3333, 0.2177], ["Si", 0.8333, 0.6667, 0.2177], ["Si", 0.8333, 0.1667, 0.2177], ["C", 0.1667, 0.6667, 0.2314], ["C", 0.3333, 0.0, 0.2314], ["C", 0.1667, 0.1667, 0.2314], ["C", 0.3333, 0.5, 0.2314], ["C", 0.5, 0.8333, 0.2314], ["C", 0.5, 0.3333, 0.2314], ["C", 0.6667, 0.6667, 0.2314], ["C", 0.8333, 0.0, 0.2314], ["C", 0.6667, 0.1667, 0.2314], ["C", 0.8333, 0.5, 0.2314], ["C", 0.0, 0.8333, 0.2314], ["C", 0.0, 0.3333, 0.2314], ["H", 0.1667, 0.6667, 0.2545], ["H", 0.3333, 0.0, 0.2545], ["H", 0.1667, 0.1667, 0.2545], ["H", 0.3333, 0.5, 0.2545], ["H", 0.5, 0.8333, 0.2545], ["H", 0.5, 0.3333, 0.2545], ["H", 0.6667, 0.6667, 0.2545], ["H", 0.8333, 0.0, 0.2545], ["H", 0.6667, 0.1667, 0.2545], ["H", 0.8333, 0.5, 0.2545], ["H", 0.0, 0.8333, 0.2545], ["H", 0.0, 0.3333, 0.2545], ["O", 0.5328, 0.4466, 0.8595], ["La", 0.4837, 0.8346, 0.6625], ["O", 0.6696, 0.0386, 0.6837], ["O", 0.184, 0.3974, 0.9101], ["O", 0.4655, 0.4908, 0.6283], ["O", 0.9058, 0.3308, 0.8606], ["La", 0.9053, 0.8266, 0.7266], ["La", 0.5834, 0.2004, 0.6674], ["O", 0.755, 0.5404, 0.7503], ["O", 0.9873, 0.9928, 0.9641], ["O", 0.3391, 0.167, 0.6299], ["O", 0.9633, 0.1354, 0.7896], ["O", 0.5146, 0.3706, 0.7001], ["O", 0.8083, 0.8937, 0.9135], ["O", 0.3601, 0.9938, 0.6806], ["Sc", 0.857, 0.5686, 0.7905], ["O", 0.8664, 0.6127, 0.6875], ["Sc", 0.1811, 0.5515, 0.9366], ["O", 0.4387, 0.398, 0.7656], ["La", 0.2019, 0.4433, 0.6483], ["O", 0.1623, 0.3364, 0.9647], ["La", 0.1517, 0.4911, 0.8626], ["O", 0.2522, 0.368, 0.834], ["O", 0.0268, 0.0039, 0.6289], ["O", 0.4838, 0.1417, 0.757], ["O", 0.4426, 0.8183, 0.7254], ["O", 0.4963, 0.9936, 0.9665], ["La", 0.5177, 0.6338, 0.738], ["O", 0.9914, 0.7808, 0.7864], ["O", 0.5015, 0.4989, 0.9633], ["O", 0.0074, 0.4966, 0.6265], ["Sc", 0.4891, 0.8324, 0.8144], ["La", 0.9157, 0.4778, 0.7209], ["O", 0.3643, 0.149, 0.8231], ["O", 0.0987, 0.5624, 0.6805], ["Sc", 0.5723, 0.3451, 0.7392], ["O", 0.2079, 0.486, 0.7393], ["La", 0.6394, 0.5757, 0.6651], ["O", 0.6699, 0.3542, 0.6291], ["O", 0.097, 0.2455, 0.676], ["O", 0.4802, 0.3293, 0.9153], ["La", 0.1646, 0.8573, 0.8312], ["La", 0.4009, 0.0797, 0.9308], ["O", 0.9477, 0.4492, 0.7733], ["Sc", 0.362, 0.8238, 0.8867], ["La", 0.9679, 0.1492, 0.9268], ["O", 0.1566, 0.0606, 0.75], ["La", 0.5073, 0.5125, 0.8125], ["O", 0.8192, 0.6591, 0.964], ["O", 0.7203, 0.8202, 0.76], ["O", 0.0154, 0.5053, 0.9629], ["O", 0.6975, 0.7615, 0.699], ["La", 0.5889, 0.861, 0.941], ["O", 0.3297, 0.1893, 0.9665], ["La", 0.6869, 0.0335, 0.733], ["O", 0.1365, 0.7133, 0.7351], ["Sc", 0.5075, 0.128, 0.7987], ["O", 0.3405, 0.8902, 0.7961], ["Sc", 0.9948, 0.6381, 0.6528], ["Sc", 0.2554, 0.6371, 0.71], ["O", 0.6878, 0.3355, 0.8111], ["O", 0.02, 0.5855, 0.8277], ["O", 0.8189, 0.1386, 0.9641], ["O", 0.6686, 0.832, 0.6311], ["O", 0.0687, 0.0084, 0.833], ["O", 0.1692, 0.6592, 0.9024], ["O", 0.6258, 0.7766, 0.8341], ["La", 0.8685, 0.2638, 0.8101], ["O", 0.2833, 0.9669, 0.8817], ["O", 0.5102, 0.0109, 0.6287], ["O", 0.1766, 0.1369, 0.9152], ["O", 0.3466, 0.6727, 0.9644], ["O", 0.5285, 0.9821, 0.9093], ["La", 0.9843, 0.8185, 0.9286], ["O", 0.0871, 0.9657, 0.6914], ["La", 0.3102, 0.2181, 0.8676], ["Sc", 0.1994, 0.0005, 0.6547], ["O", 0.3818, 0.5866, 0.6852], ["O", 0.7646, 0.6244, 0.8239], ["O", 0.704, 0.2667, 0.7187], ["O", 0.1541, 0.8219, 0.6297], ["O", 0.3315, 0.6756, 0.6264], ["La", 0.1963, 0.1857, 0.7943], ["O", 0.6406, 0.0432, 0.8053], ["O", 0.8547, 0.1759, 0.6293], ["O", 0.1697, 0.8521, 0.9625], ["O", 0.3361, 0.7501, 0.8467], ["La", 0.7743, 0.4617, 0.8575], ["O", 0.6593, 0.3298, 0.9641], ["O", 0.9063, 0.0666, 0.7197], ["O", 0.4635, 0.7014, 0.9031], ["La", 0.6439, 0.6962, 0.8791], ["Sc", 0.6584, 0.4784, 0.9387], ["La", 0.288, 0.9628, 0.7291], ["O", 0.8407, 0.6629, 0.629], ["La", 0.8477, 0.8831, 0.8046], ["O", 0.4199, 0.6585, 0.7884], ["Sc", 0.3124, 0.3302, 0.9368], ["La", 0.1482, 0.2359, 0.7212], ["O", 0.7847, 0.597, 0.904], ["La", 0.8779, 0.0309, 0.6645], ["La", 0.1896, 0.6324, 0.7785]]}, "structure_after_r2scan": {"lattice_angstrom": [[9.228, 5.328, 0.0], [-9.228, 5.328, 0.0], [0.0, 0.0, 46.256]], "sites_fractional": [["Si", 1.0, 0.5053, 0.592], ["Si", 0.1659, 0.8343, 0.5943], ["Si", 0.0001, 0.9972, 0.5925], ["Si", 0.1674, 0.3311, 0.5822], ["Si", 0.3306, 0.668, 0.5917], ["Si", 0.3404, 0.1674, 0.5938], ["Si", 0.4973, 0.4988, 0.5931], ["Si", 0.6703, 0.8332, 0.5936], ["Si", 0.5006, 0.9968, 0.594], ["Si", 0.6675, 0.3366, 0.5946], ["Si", 0.8333, 0.6651, 0.5938], ["Si", 0.838, 0.1673, 0.5951], ["C", 0.1665, 0.6698, 0.5786], ["C", 0.3343, 0.9987, 0.5798], ["C", 0.1697, 0.1646, 0.5789], ["C", 0.3329, 0.5011, 0.5779], ["C", 0.5019, 0.8319, 0.5794], ["C", 0.5011, 0.3345, 0.5793], ["C", 0.6666, 0.6653, 0.5798], ["C", 0.8352, 0.0012, 0.5795], ["C", 0.6692, 0.1676, 0.5812], ["C", 0.8325, 0.4996, 0.5789], ["C", 0.9995, 0.8317, 0.5792], ["C", 0.0006, 0.3352, 0.579], ["Si", 0.1665, 0.6685, 0.5382], ["Si", 0.3337, 0.9995, 0.5389], ["Si", 0.1675, 0.1652, 0.5372], ["Si", 0.3342, 0.5011, 0.5368], ["Si", 0.5005, 0.8336, 0.5386], ["Si", 0.501, 0.3334, 0.5387], ["Si", 0.6672, 0.6663, 0.5388], ["Si", 0.8326, 0.9995, 0.5387], ["Si", 0.6668, 0.1664, 0.5394], ["Si", 0.8327, 0.5003, 0.5385], ["Si", 0.9993, 0.8321, 0.5386], ["Si", 0.9988, 0.3336, 0.5373], ["C", 0.1667, 0.5, 0.5245], ["C", 0.3333, 0.8333, 0.5245], ["C", 0.1667, 1.0, 0.5245], ["C", 0.3333, 0.3333, 0.5245], ["C", 0.5, 0.6667, 0.5245], ["C", 0.5, 0.1667, 0.5245], ["C", 0.6667, 0.5, 0.5245], ["C", 0.8333, 0.8333, 0.5245], ["C", 0.6667, 1.0, 0.5245], ["C", 0.8333, 0.3333, 0.5245], ["C", 0.0, 0.6667, 0.5245], ["C", 0.0, 0.1667, 0.5245], ["Si", 0.1667, 0.5, 0.4836], ["Si", 0.3333, 0.8333, 0.4836], ["Si", 0.1667, 1.0, 0.4836], ["Si", 0.3333, 0.3333, 0.4836], ["Si", 0.5, 0.6667, 0.4836], ["Si", 0.5, 0.1667, 0.4836], ["Si", 0.6667, 0.5, 0.4836], ["Si", 0.8333, 0.8333, 0.4836], ["Si", 0.6667, 1.0, 0.4836], ["Si", 0.8333, 0.3333, 0.4836], ["Si", 0.0, 0.6667, 0.4836], ["Si", 0.0, 0.1667, 0.4836], ["C", 0.1667, 0.6667, 0.4699], ["C", 0.3333, 0.0, 0.4699], ["C", 0.1667, 0.1667, 0.4699], ["C", 0.3333, 0.5, 0.4699], ["C", 0.5, 0.8333, 0.4699], ["C", 0.5, 0.3333, 0.4699], ["C", 0.6667, 0.6667, 0.4699], ["C", 0.8333, 0.0, 0.4699], ["C", 0.6667, 0.1667, 0.4699], ["C", 0.8333, 0.5, 0.4699], ["C", 0.0, 0.8333, 0.4699], ["C", 0.0, 0.3333, 0.4699], ["Si", 0.1667, 0.6667, 0.4291], ["Si", 0.3333, 0.0, 0.4291], ["Si", 0.1667, 0.1667, 0.4291], ["Si", 0.3333, 0.5, 0.4291], ["Si", 0.5, 0.8333, 0.4291], ["Si", 0.5, 0.3333, 0.4291], ["Si", 0.6667, 0.6667, 0.4291], ["Si", 0.8333, 0.0, 0.4291], ["Si", 0.6667, 0.1667, 0.4291], ["Si", 0.8333, 0.5, 0.4291], ["Si", 0.0, 0.8333, 0.4291], ["Si", 0.0, 0.3333, 0.4291], ["C", 1.0, 0.5, 0.4157], ["C", 0.1667, 0.8333, 0.4157], ["C", 0.0, 0.0, 0.4157], ["C", 0.1667, 0.3333, 0.4157], ["C", 0.3333, 0.6667, 0.4157], ["C", 0.3333, 0.1667, 0.4157], ["C", 0.5, 0.5, 0.4157], ["C", 0.6667, 0.8333, 0.4157], ["C", 0.5, 1.0, 0.4157], ["C", 0.6667, 0.3333, 0.4157], ["C", 0.8333, 0.6667, 0.4157], ["C", 0.8333, 0.1667, 0.4157], ["Si", 1.0, 0.5, 0.3747], ["Si", 0.1667, 0.8333, 0.3747], ["Si", 0.0, 0.0, 0.3747], ["Si", 0.1667, 0.3333, 0.3747], ["Si", 0.3333, 0.6667, 0.3747], ["Si", 0.3333, 0.1667, 0.3747], ["Si", 0.5, 0.5, 0.3747], ["Si", 0.6667, 0.8333, 0.3747], ["Si", 0.5, 1.0, 0.3747], ["Si", 0.6667, 0.3333, 0.3747], ["Si", 0.8333, 0.6667, 0.3747], ["Si", 0.8333, 0.1667, 0.3747], ["C", 0.1667, 0.6667, 0.3611], ["C", 0.3333, 0.0, 0.3611], ["C", 0.1667, 0.1667, 0.3611], ["C", 0.3333, 0.5, 0.3611], ["C", 0.5, 0.8333, 0.3611], ["C", 0.5, 0.3333, 0.3611], ["C", 0.6667, 0.6667, 0.3611], ["C", 0.8333, 0.0, 0.3611], ["C", 0.6667, 0.1667, 0.3611], ["C", 0.8333, 0.5, 0.3611], ["C", 0.0, 0.8333, 0.3611], ["C", 0.0, 0.3333, 0.3611], ["H", 0.1667, 0.6667, 0.3379], ["H", 0.3333, 0.0, 0.3379], ["H", 0.1667, 0.1667, 0.3379], ["H", 0.3333, 0.5, 0.3379], ["H", 0.5, 0.8333, 0.3379], ["H", 0.5, 0.3333, 0.3379], ["H", 0.6667, 0.6667, 0.3379], ["H", 0.8333, 0.0, 0.3379], ["H", 0.6667, 0.1667, 0.3379], ["H", 0.8333, 0.5, 0.3379], ["H", 0.0, 0.8333, 0.3379], ["H", 0.0, 0.3333, 0.3379], ["Si", 0.0005, 0.4994, 0.9977], ["Si", 0.1674, 0.8362, 0.9974], ["Si", 0.9981, 0.9966, 0.9988], ["Si", 0.1618, 0.331, 0.9997], ["Si", 0.3318, 0.6645, 0.9992], ["Si", 0.3308, 0.1698, 0.0009], ["Si", 0.4954, 0.4959, 0.9988], ["Si", 0.6673, 0.8326, 0.0094], ["Si", 0.4981, 0.0027, 0.0008], ["Si", 0.6651, 0.3312, 0.9991], ["Si", 0.833, 0.6644, 0.999], ["Si", 0.8277, 0.1625, 0.9985], ["C", 0.1671, 0.6683, 0.0122], ["C", 0.3311, 0.0011, 0.0134], ["C", 0.1617, 0.1649, 0.0136], ["C", 0.3314, 0.4983, 0.013], ["C", 0.4986, 0.8326, 0.0137], ["C", 0.5003, 0.3346, 0.0138], ["C", 0.6643, 0.6631, 0.013], ["C", 0.8339, 0.0001, 0.0141], ["C", 0.6658, 0.1663, 0.0135], ["C", 0.8334, 0.499, 0.0125], ["C", 0.9986, 0.8312, 0.0126], ["C", 0.9954, 0.3306, 0.0126], ["Si", 0.1661, 0.6666, 0.0534], ["Si", 0.3325, 0.0004, 0.0541], ["Si", 0.1655, 0.166, 0.0542], ["Si", 0.3323, 0.4988, 0.054], ["Si", 0.4989, 0.8331, 0.0554], ["Si", 0.4999, 0.3335, 0.0542], ["Si", 0.6662, 0.6649, 0.0551], ["Si", 0.8346, 0.0012, 0.0553], ["Si", 0.6669, 0.1677, 0.0541], ["Si", 0.8342, 0.4998, 0.0536], ["Si", 0.0006, 0.8327, 0.0536], ["Si", 0.9987, 0.333, 0.0536], ["C", 0.1667, 0.5, 0.0679], ["C", 0.3333, 0.8333, 0.0679], ["C", 0.1667, 1.0, 0.0679], ["C", 0.3333, 0.3333, 0.0679], ["C", 0.5, 0.6667, 0.0679], ["C", 0.5, 0.1667, 0.0679], ["C", 0.6667, 0.5, 0.0679], ["C", 0.8333, 0.8333, 0.0679], ["C", 0.6667, 1.0, 0.0679], ["C", 0.8333, 0.3333, 0.0679], ["C", 0.0, 0.6667, 0.0679], ["C", 0.0, 0.1667, 0.0679], ["Si", 0.1667, 0.5, 0.1089], ["Si", 0.3333, 0.8333, 0.1089], ["Si", 0.1667, 1.0, 0.1089], ["Si", 0.3333, 0.3333, 0.1089], ["Si", 0.5, 0.6667, 0.1089], ["Si", 0.5, 0.1667, 0.1089], ["Si", 0.6667, 0.5, 0.1089], ["Si", 0.8333, 0.8333, 0.1089], ["Si", 0.6667, 1.0, 0.1089], ["Si", 0.8333, 0.3333, 0.1089], ["Si", 0.0, 0.6667, 0.1089], ["Si", 0.0, 0.1667, 0.1089], ["C", 0.1667, 0.6667, 0.1225], ["C", 0.3333, 0.0, 0.1225], ["C", 0.1667, 0.1667, 0.1225], ["C", 0.3333, 0.5, 0.1225], ["C", 0.5, 0.8333, 0.1225], ["C", 0.5, 0.3333, 0.1225], ["C", 0.6667, 0.6667, 0.1225], ["C", 0.8333, 0.0, 0.1225], ["C", 0.6667, 0.1667, 0.1225], ["C", 0.8333, 0.5, 0.1225], ["C", 0.0, 0.8333, 0.1225], ["C", 0.0, 0.3333, 0.1225], ["Si", 0.1667, 0.6667, 0.1633], ["Si", 0.3333, 0.0, 0.1633], ["Si", 0.1667, 0.1667, 0.1633], ["Si", 0.3333, 0.5, 0.1633], ["Si", 0.5, 0.8333, 0.1633], ["Si", 0.5, 0.3333, 0.1633], ["Si", 0.6667, 0.6667, 0.1633], ["Si", 0.8333, 0.0, 0.1633], ["Si", 0.6667, 0.1667, 0.1633], ["Si", 0.8333, 0.5, 0.1633], ["Si", 0.0, 0.8333, 0.1633], ["Si", 0.0, 0.3333, 0.1633], ["C", 1.0, 0.5, 0.1768], ["C", 0.1667, 0.8333, 0.1768], ["C", 0.0, 0.0, 0.1768], ["C", 0.1667, 0.3333, 0.1768], ["C", 0.3333, 0.6667, 0.1768], ["C", 0.3333, 0.1667, 0.1768], ["C", 0.5, 0.5, 0.1768], ["C", 0.6667, 0.8333, 0.1768], ["C", 0.5, 1.0, 0.1768], ["C", 0.6667, 0.3333, 0.1768], ["C", 0.8333, 0.6667, 0.1768], ["C", 0.8333, 0.1667, 0.1768], ["Si", 1.0, 0.5, 0.2177], ["Si", 0.1667, 0.8333, 0.2177], ["Si", 0.0, 0.0, 0.2177], ["Si", 0.1667, 0.3333, 0.2177], ["Si", 0.3333, 0.6667, 0.2177], ["Si", 0.3333, 0.1667, 0.2177], ["Si", 0.5, 0.5, 0.2177], ["Si", 0.6667, 0.8333, 0.2177], ["Si", 0.5, 1.0, 0.2177], ["Si", 0.6667, 0.3333, 0.2177], ["Si", 0.8333, 0.6667, 0.2177], ["Si", 0.8333, 0.1667, 0.2177], ["C", 0.1667, 0.6667, 0.2314], ["C", 0.3333, 0.0, 0.2314], ["C", 0.1667, 0.1667, 0.2314], ["C", 0.3333, 0.5, 0.2314], ["C", 0.5, 0.8333, 0.2314], ["C", 0.5, 0.3333, 0.2314], ["C", 0.6667, 0.6667, 0.2314], ["C", 0.8333, 0.0, 0.2314], ["C", 0.6667, 0.1667, 0.2314], ["C", 0.8333, 0.5, 0.2314], ["C", 0.0, 0.8333, 0.2314], ["C", 0.0, 0.3333, 0.2314], ["H", 0.1667, 0.6667, 0.2545], ["H", 0.3333, 0.0, 0.2545], ["H", 0.1667, 0.1667, 0.2545], ["H", 0.3333, 0.5, 0.2545], ["H", 0.5, 0.8333, 0.2545], ["H", 0.5, 0.3333, 0.2545], ["H", 0.6667, 0.6667, 0.2545], ["H", 0.8333, 0.0, 0.2545], ["H", 0.6667, 0.1667, 0.2545], ["H", 0.8333, 0.5, 0.2545], ["H", 0.0, 0.8333, 0.2545], ["H", 0.0, 0.3333, 0.2545], ["O", 0.5217, 0.4312, 0.8594], ["La", 0.4974, 0.7909, 0.6612], ["O", 0.6556, 0.0135, 0.6824], ["O", 0.1815, 0.3861, 0.9093], ["O", 0.4721, 0.4988, 0.6276], ["O", 0.8977, 0.3201, 0.8613], ["La", 0.8954, 0.7661, 0.7246], ["La", 0.565, 0.1639, 0.6644], ["O", 0.743, 0.5206, 0.7513], ["O", 0.9826, 0.9886, 0.9639], ["O", 0.3434, 0.161, 0.6287], ["O", 0.9496, 0.1151, 0.7883], ["O", 0.4818, 0.4045, 0.7091], ["O", 0.8076, 0.8932, 0.9124], ["O", 0.3365, 0.0446, 0.6862], ["Sc", 0.8485, 0.5465, 0.7909], ["O", 0.8427, 0.573, 0.689], ["Sc", 0.1802, 0.5412, 0.9369], ["O", 0.4206, 0.374, 0.7687], ["La", 0.1625, 0.4249, 0.6487], ["O", 0.1631, 0.3366, 0.9642], ["La", 0.1422, 0.4804, 0.8622], ["O", 0.2364, 0.3509, 0.8327], ["O", 0.0165, 0.0028, 0.6271], ["O", 0.4851, 0.1328, 0.7585], ["O", 0.43, 0.8062, 0.7212], ["O", 0.4946, 0.9916, 0.9662], ["La", 0.506, 0.6201, 0.736], ["O", 0.98, 0.7605, 0.7838], ["O", 0.4999, 0.4956, 0.9629], ["O", 0.0041, 0.5097, 0.627], ["Sc", 0.4795, 0.8191, 0.8139], ["La", 0.9017, 0.4253, 0.7199], ["O", 0.3498, 0.1291, 0.8234], ["O", 0.0786, 0.5414, 0.6802], ["Sc", 0.5593, 0.3358, 0.7406], ["O", 0.2087, 0.4832, 0.7383], ["La", 0.6253, 0.5345, 0.6656], ["O", 0.6624, 0.3462, 0.6297], ["O", 0.1394, 0.1996, 0.67], ["O", 0.4782, 0.3215, 0.9153], ["La", 0.156, 0.8441, 0.8306], ["La", 0.3915, 0.0704, 0.9306], ["O", 0.9332, 0.4214, 0.7721], ["Sc", 0.3548, 0.8133, 0.8868], ["La", 0.9673, 0.1461, 0.9267], ["O", 0.1556, 0.0609, 0.7448], ["La", 0.4942, 0.498, 0.8126], ["O", 0.8162, 0.6568, 0.9637], ["O", 0.7268, 0.8217, 0.7535], ["O", 0.0145, 0.5027, 0.9627], ["O", 0.6751, 0.7385, 0.6936], ["La", 0.5884, 0.8632, 0.9402], ["O", 0.3278, 0.1856, 0.9663], ["La", 0.6934, 0.0277, 0.7312], ["O", 0.1156, 0.6953, 0.7334], ["Sc", 0.5025, 0.1167, 0.8], ["O", 0.3304, 0.876, 0.7947], ["Sc", 0.9918, 0.6572, 0.6553], ["Sc", 0.2392, 0.6294, 0.709], ["O", 0.6817, 0.321, 0.8117], ["O", 0.0182, 0.5678, 0.8248], ["O", 0.8153, 0.1331, 0.9638], ["O", 0.681, 0.8368, 0.6289], ["O", 0.0507, 0.9849, 0.8309], ["O", 0.1671, 0.6461, 0.9025], ["O", 0.6184, 0.7629, 0.8325], ["La", 0.8623, 0.2449, 0.8108], ["O", 0.2688, 0.9499, 0.8822], ["O", 0.4989, 0.9834, 0.6291], ["O", 0.1726, 0.1247, 0.9154], ["O", 0.3474, 0.671, 0.9639], ["O", 0.5238, 0.9758, 0.9086], ["La", 0.9834, 0.8169, 0.9284], ["O", 0.0193, 0.8773, 0.6828], ["La", 0.2973, 0.2061, 0.8669], ["Sc", 0.1834, 0.0225, 0.6562], ["O", 0.3423, 0.5533, 0.6835], ["O", 0.7609, 0.6095, 0.8241], ["O", 0.6683, 0.253, 0.7141], ["O", 0.1543, 0.8317, 0.6301], ["O", 0.318, 0.6525, 0.6265], ["La", 0.1837, 0.1661, 0.7921], ["O", 0.633, 0.0288, 0.8054], ["O", 0.8694, 0.1818, 0.6297], ["O", 0.1685, 0.8503, 0.9621], ["O", 0.329, 0.7404, 0.8467], ["La", 0.7589, 0.4445, 0.8583], ["O", 0.6605, 0.3287, 0.9639], ["O", 0.9235, 0.1668, 0.7134], ["O", 0.4666, 0.6999, 0.9033], ["La", 0.645, 0.6947, 0.8783], ["Sc", 0.6565, 0.4741, 0.9387], ["La", 0.2907, 0.9534, 0.7323], ["O", 0.8356, 0.6573, 0.6292], ["La", 0.8366, 0.8637, 0.8014], ["O", 0.4145, 0.6499, 0.7871], ["Sc", 0.3117, 0.3234, 0.9365], ["La", 0.185, 0.2585, 0.7172], ["O", 0.7824, 0.5938, 0.9035], ["La", 0.8766, 0.0189, 0.6647], ["La", 0.1771, 0.6145, 0.7778]]}, "definitions": "The barrier for holes is the channel's valence edge less the insulator's, and that for electrons is the insulator's conduction edge less the channel's. By our own rule, the glass's valence edge passes over one filled level for every 20 anions, which in oxides usually puts it 0.2 to 0.7 eV under the highest, and with nitrogen can put it further. Its conduction edge passes over up to as many empty levels that are spread over fewer than ten atoms.", "run_times": ["r²SCAN and HSE06 on the channel's crystal (8 atoms): 8 s on 16 vCPUs (Intel Xeon).", "melt, quench and vibrations of the glass with PET-MAD, 6 runs (100 atoms): 1,691 to 1,967 s each on 4 vCPUs (AMD EPYC).", "r²SCAN relaxation of the glass in the DFT code, 6 runs (100 atoms): 163 to 811 s each on 16 vCPUs (AMD EPYC, Intel Xeon).", "levels of the glass in the DFT code, once with HSE06 and twice with dielectric-dependent PBE0, 6 runs (100 atoms): 260 to 1,423 s each on 16 vCPUs (AMD EPYC, Intel Xeon).", "melt and quench of the insulator on the channel with PET-MAD, 10 runs (270 atoms): 634 to 1,962 s each on 16 vCPUs (AMD EPYC, Intel Xeon).", "r²SCAN relaxation of the stack in the DFT code, 10 runs (366 atoms): 245 to 580 s each on 16 vCPUs (AMD EPYC, Intel Xeon)."]}